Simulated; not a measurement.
{"formula": "Y3GaS6", "space_group": "Cmc2_1", "property": "relaxed structure and formation energy", "method": {"name": "r²SCAN", "program": "dft", "known_error": "On compounds other than oxides and halides in our tests, it missed measured formation enthalpies by 0.06 eV per atom and volumes by 1.6% on average. Its competing phases and elements may have used any of our builds. Put on one zero, their energies agreed within 0.13 meV per atom in nine of ten, but about one magnetic run in fifty ended in another state."}, "notes": ["A learned potential took the relaxation's first steps, and DFT finished it. No distortion of lower symmetry was looked for, except any that an order of spins or orbitals brings, so the crystal may be unstable against one.", "The hull is built from a list of measured and predicted phases of these elements, in the same method. Most of those were relaxed by a learned potential and then loosely by DFT, which in a few left the potential's cell as it was.", "In our tests the cohesive energies of 22 transition metals missed by 0.4 eV per atom on average, and a compound carries its elements' errors in proportion.", "A label such as Y1 counts that element's sites, in the structure's order.", "The formation energy is relative to hcp Y (ferromagnetic in r²SCAN, unlike the real metal; the moments lower that metal by about 40 meV per Y atom), α-Ga and orthorhombic S₈.", "Our list of phases has no other structure of this formula, so none was compared.", "The gap in r²SCAN is typically 20 to 30% too narrow, by our tests."], "values": {"formation_energy_eV_per_atom": -2.017, "energy_above_hull_meV_per_atom": 0, "cohesive_energy_eV_per_atom": 5.31, "band_gap_eV": 2.5, "gap_is_direct": false, "least_direct_gap_eV": 2.53, "density_g_per_cm3": 3.83, "volume_Å3_per_atom": 22.92, "magnetic_order": "none", "dimensions_of_bonding": 3, "is_polar": true, "nearest_neighbours_Å": {"Ga–S": 2.26, "Y–S": 2.67}, "neighbours": {"Y1 and Y2": "7 S at 2.67 to 3.03 Å", "Ga": "4 S (1 at 2.26, 2 at 2.28 and 1 at 2.31 Å) [GaS₄ tetrahedron, angles 99 to 119°]", "S1 and S4": "1 Ga at 2.26 to 2.28 Å and 3 Y at 2.76 to 3.03 Å", "S2": "1 Ga at 2.31 Å and 4 Y at 2.96 Å", "S3": "4 Y (1 at 2.67, 2 at 2.72 and 1 at 2.78 Å)"}, "shortest_distances_of_other_pairs_Å": {"Y–Ga": 3.6, "Y–Y": 3.96}, "lowest_mixture_of_other_formulas": [{"formula": "Y2S3", "space_group": "Ia-3", "share_of_atoms": 0.75, "formation_energy_eV_per_atom": -2.408, "structure_is_by_analogy": true}, {"formula": "Ga2S3", "space_group": "Cc", "share_of_atoms": 0.25, "formation_energy_eV_per_atom": -0.813, "structure_is_from": "the Materials Project"}], "energy_above_that_mixture_meV_per_atom": -8}, "measured": ["Measured: band gap 2.88 eV (powder, optical absorption edge)."], "structure": {"cell": {"a": 10.694, "b": 13.287, "c": 6.451}, "sites": [["Y", "4a", 0, 0.0984, 0], ["Y", "8b", 0.185, 0.4002, 0.0875], ["Ga", "4a", 0, 0.2996, 0.6251], ["S", "4a", 0, 0.2832, 0.2758], ["S", "4a", 0, 0.459, 0.7691], ["S", "8b", 0.1626, 0.03, 0.2928], ["S", "8b", 0.1647, 0.2331, 0.8025]], "relaxed_in": "r²SCAN", "before_relaxation": {"source": "a calculated one from the Materials Project", "space_group": "Cmc2_1", "cell": {"a": 10.684, "b": 13.287, "c": 6.451}, "sites": [["Y", "4a", 0, 0.0982, 0], ["Y", "8b", 0.1851, 0.4004, 0.0883], ["Ga", "4a", 0, 0.2994, 0.6254], ["S", "4a", 0, 0.2833, 0.2761], ["S", "4a", 0, 0.459, 0.7698], ["S", "8b", 0.1626, 0.0304, 0.2931], ["S", "8b", 0.165, 0.233, 0.8031]]}}, "notes_on_the_results": {"notes": ["Through its 7 S, Y1 shares edges with 8 Y and 1 Ga, and corners with 2 Y and 1 Ga. Through its 7 S, Y2 shares a face with 1 Y, edges with 5 Y and 1 Ga, and corners with 5 Y and 3 Ga. Through its 4 S, Ga shares edges with 3 Y, and corners with 7 Y.", "The Y₂S₃ in the mixture lies 9 meV per atom below a measured form, which is in space group P2_1/m (COD 4030479).", "The relaxed crystal is itself among the listed phases, one from the Materials Project, and the Materials Project or the COD lists a sample in its space group.", "No moments survive from a start with parallel spins.", "The band gap is indirect, from Γ to the zone-boundary point k = (0, 1, 0). The least direct gap lies at the zone-boundary point k = (0, 1, 0). Here k is in the reciprocal axes of the conventional cell."]}, "run_times": {"relaxation_and_ground_state": ["r²SCAN single point, 2 runs (20 atoms): 28 s (24 k-points, spin-polarised) and 36 s (90 k-points) on 4 vCPUs (AMD EPYC).", "r²SCAN relaxation (20 atoms, 24 k-points, 6 steps): 11 s on 16 vCPUs (AMD EPYC).", "r²SCAN single point with band energies (20 atoms, 24 k-points, bands at 49 k-points): 18 s on 16 vCPUs (AMD EPYC).", "r²SCAN single point with band energies (20 atoms, 24 k-points, bands at 15 k-points): 25 s on 4 vCPUs (AMD EPYC).", "Together these used 14 vCPU-minutes."]}}